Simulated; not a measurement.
{"formula": "Ba3GeO5", "space_group": "P4/ncc", "property": "infrared spectrum", "method": {"name": "r²SCAN, from the harmonic vibrations at Γ and the Born charges", "program": "dft", "known_error": "In our tests of r²SCAN on 200 measured infrared and Raman lines of 41 crystals, half of the frequencies were within 1.6% and nine in ten within 7%, soft ones worst, but no intensity was compared with a measurement."}, "notes": ["By symmetry, the optical modes are 6A1g + 6B1g + 5B2g + 15Eg, seen in Raman spectra alone; 7A2u + 14Eu, seen in infrared spectra alone; and 7A1u + 7A2g + 5B1u + 4B2u, seen in neither.", "Only a few kinds of bond are examined in naming a mode's motion, so it may also stretch others.", "The lines are at their harmonic, transverse frequencies. Stability away from Γ wasn't calculated. Intensities are areas, averaged over directions and for a mole of the formula as it's written. A relative one has the largest as 100, and is null where symmetry forbids the line. Brackets give the direction of the field that is absorbed. Only the main shares of the kinetic energy are given.", "The remaining notes are on the crystal's structure and ground state.", "The gap in r²SCAN is typically 20 to 30% too narrow, by our tests."], "caution": "Some of these results are doubtful; see the notes after them.", "structure": {"origin_choice": 2, "cell": {"a": 7.339, "c": 11.675}, "sites": [["Ba", "4c", 0.25, 0.25, -0.0009], ["Ba", "8f", 0.066, 0.934, 0.25], ["Ge", "4b", 0.75, 0.25, 0], ["O", "4c", 0.25, 0.25, 0.2752], ["O", "16g", 0.0985, 0.6356, 0.4074]], "relaxed_in": "r²SCAN", "starting_structure": "a calculated one from the Materials Project"}, "values": {"infrared_active_lines": 21, "strongest_line_cm-1": 705, "its_intensity_km_per_mol": 1030, "total_intensity_km_per_mol": 5564, "highest_polar_longitudinal_frequency_cm-1": 769, "lines": [{"frequency_cm-1": 52, "symmetry": "Eg", "relative_intensity": null, "raman_active": true, "kinetic_energy": "Ba 90%"}, {"frequency_cm-1": 55, "symmetry": "A2g", "relative_intensity": null, "raman_active": false, "kinetic_energy": "Ba 95%"}, {"frequency_cm-1": 57, "symmetry": "Eu (⊥ c)", "relative_intensity": 0, "raman_active": false, "kinetic_energy": "Ba 69%, O 22%"}, {"frequency_cm-1": 64, "symmetry": "B1g", "relative_intensity": null, "raman_active": true, "kinetic_energy": "Ba 100%"}, {"frequency_cm-1": 65, "symmetry": "B1u", "relative_intensity": null, "raman_active": false, "kinetic_energy": "Ba 100%"}, {"frequency_cm-1": 67, "symmetry": "Eg", "relative_intensity": null, "raman_active": true, "kinetic_energy": "Ba 88%"}, {"frequency_cm-1": 70, "symmetry": "Eg", "relative_intensity": null, "raman_active": true, "kinetic_energy": "Ba 96%"}, {"frequency_cm-1": 72, "symmetry": "A1g", "relative_intensity": null, "raman_active": true, "kinetic_energy": "Ba 62%, O 38%"}, {"frequency_cm-1": 72, "symmetry": "Eu (⊥ c)", "relative_intensity": 1, "raman_active": false, "kinetic_energy": "Ba 83%, O 16%"}, {"frequency_cm-1": 77, "symmetry": "A1u", "relative_intensity": null, "raman_active": false, "kinetic_energy": "Ba 92%"}, {"frequency_cm-1": 85, "symmetry": "Eg", "relative_intensity": null, "raman_active": true, "kinetic_energy": "Ba 61%, Ge 25%"}, {"frequency_cm-1": 90, "symmetry": "B1u", "relative_intensity": null, "raman_active": false, "kinetic_energy": "Ba 89%"}, {"frequency_cm-1": 95, "symmetry": "B1g", "relative_intensity": null, "raman_active": true, "kinetic_energy": "Ba 100%"}, {"frequency_cm-1": 96, "symmetry": "Eu (⊥ c)", "relative_intensity": 9, "raman_active": false, "kinetic_energy": "Ba 85%"}, {"frequency_cm-1": 100, "symmetry": "A1g", "relative_intensity": null, "raman_active": true, "kinetic_energy": "Ba 98%"}, {"frequency_cm-1": 106, "symmetry": "A2u (∥ c)", "relative_intensity": 19, "raman_active": false, "kinetic_energy": "Ba 77%"}, {"frequency_cm-1": 110, "symmetry": "A1u", "relative_intensity": null, "raman_active": false, "kinetic_energy": "Ba 97%"}, {"frequency_cm-1": 110, "symmetry": "Eu (⊥ c)", "relative_intensity": 10, "raman_active": false, "kinetic_energy": "O 58%, Ba 31%"}, {"frequency_cm-1": 110, "symmetry": "A2g", "relative_intensity": null, "raman_active": false, "kinetic_energy": "O 53%, Ba 47%"}, {"frequency_cm-1": 112, "symmetry": "Eg", "relative_intensity": null, "raman_active": true, "kinetic_energy": "Ba 50%, O 29%, Ge 21%"}, {"frequency_cm-1": 113, "symmetry": "Eu (⊥ c)", "relative_intensity": 32, "raman_active": false, "kinetic_energy": "Ba 66%, Ge 18%, O 16%"}, {"frequency_cm-1": 119, "symmetry": "B2g", "relative_intensity": null, "raman_active": true, "kinetic_energy": "Ba 63%, Ge 24%"}, {"frequency_cm-1": 122, "symmetry": "A2g", "relative_intensity": null, "raman_active": false, "kinetic_energy": "Ba 77%, O 23%"}, {"frequency_cm-1": 126, "symmetry": "Eu (⊥ c)", "relative_intensity": 0, "raman_active": false, "kinetic_energy": "O 74%, Ba 25%", "motion": "turns GeO₄ groups"}, {"frequency_cm-1": 126, "symmetry": "A1g", "relative_intensity": null, "raman_active": true, "kinetic_energy": "O 61%, Ba 39%"}, {"frequency_cm-1": 129, "symmetry": "Eg", "relative_intensity": null, "raman_active": true, "kinetic_energy": "Ba 51%, O 34%"}, {"frequency_cm-1": 131, "symmetry": "B2u", "relative_intensity": null, "raman_active": false, "kinetic_energy": "O 95%", "motion": "turns GeO₄ groups"}, {"frequency_cm-1": 134, "symmetry": "Eu (⊥ c)", "relative_intensity": 0, "raman_active": false, "kinetic_energy": "O 61%, Ge 30%", "motion": "shifts GeO₄ groups"}, {"frequency_cm-1": 136, "symmetry": "B1u", "relative_intensity": null, "raman_active": false, "kinetic_energy": "O 89%", "motion": "turns GeO₄ groups"}, {"frequency_cm-1": 137, "symmetry": "Eg", "relative_intensity": null, "raman_active": true, "kinetic_energy": "Ba 51%, O 31%, Ge 18%"}, {"frequency_cm-1": 138, "symmetry": "Eu (⊥ c)", "relative_intensity": 49, "raman_active": false, "kinetic_energy": "Ba 55%, O 33%"}, {"frequency_cm-1": 143, "symmetry": "A2u (∥ c)", "relative_intensity": 6, "raman_active": false, "kinetic_energy": "Ba 92%"}, {"frequency_cm-1": 156, "symmetry": "B2u", "relative_intensity": null, "raman_active": false, "kinetic_energy": "Ba 94%"}, {"frequency_cm-1": 158, "symmetry": "A2u (∥ c)", "relative_intensity": 28, "raman_active": false, "kinetic_energy": "Ba 47%, O 35%, Ge 18%"}, {"frequency_cm-1": 164, "symmetry": "B1g", "relative_intensity": null, "raman_active": true, "kinetic_energy": "Ge 54%, O 46%", "motion": "shifts GeO₄ groups"}, {"frequency_cm-1": 174, "symmetry": "Eg", "relative_intensity": null, "raman_active": true, "kinetic_energy": "O 83%, Ge 15%", "motion": "turns GeO₄ groups"}, {"frequency_cm-1": 177, "symmetry": "A1u", "relative_intensity": null, "raman_active": false, "kinetic_energy": "Ge 53%, O 47%", "motion": "shifts GeO₄ groups"}, {"frequency_cm-1": 177, "symmetry": "Eg", "relative_intensity": null, "raman_active": true, "kinetic_energy": "O 84%", "motion": "turns GeO₄ groups"}, {"frequency_cm-1": 180, "symmetry": "A2g", "relative_intensity": null, "raman_active": false, "kinetic_energy": "Ba 70%, O 30%"}, {"frequency_cm-1": 181, "symmetry": "B2g", "relative_intensity": null, "raman_active": true, "kinetic_energy": "O 37%, Ba 35%, Ge 29%", "motion": "shifts GeO₄ groups"}, {"frequency_cm-1": 194, "symmetry": "A2u (∥ c)", "relative_intensity": 39, "raman_active": false, "kinetic_energy": "O 91%"}, {"frequency_cm-1": 227, "symmetry": "Eu (⊥ c)", "relative_intensity": 82, "raman_active": false, "kinetic_energy": "O 95%"}, {"frequency_cm-1": 228, "symmetry": "A1g", "relative_intensity": null, "raman_active": true, "kinetic_energy": "O 99%"}, {"frequency_cm-1": 229, "symmetry": "Eg", "relative_intensity": null, "raman_active": true, "kinetic_energy": "O 98%"}, {"frequency_cm-1": 231, "symmetry": "A1u", "relative_intensity": null, "raman_active": false, "kinetic_energy": "O 76%, Ge 15%"}, {"frequency_cm-1": 264, "symmetry": "B1g", "relative_intensity": null, "raman_active": true, "kinetic_energy": "O 99%", "motion": "bends GeO₄ groups"}, {"frequency_cm-1": 264, "symmetry": "B2g", "relative_intensity": null, "raman_active": true, "kinetic_energy": "O 99%", "motion": "bends GeO₄ groups"}, {"frequency_cm-1": 278, "symmetry": "A2g", "relative_intensity": null, "raman_active": false, "kinetic_energy": "O 95%"}, {"frequency_cm-1": 285, "symmetry": "B1u", "relative_intensity": null, "raman_active": false, "kinetic_energy": "O 100%", "motion": "bends GeO₄ groups"}, {"frequency_cm-1": 298, "symmetry": "Eu (⊥ c)", "relative_intensity": 30, "raman_active": false, "kinetic_energy": "O 85%"}, {"frequency_cm-1": 301, "symmetry": "B2u", "relative_intensity": null, "raman_active": false, "kinetic_energy": "O 100%", "motion": "bends GeO₄ groups"}, {"frequency_cm-1": 311, "symmetry": "A2u (∥ c)", "relative_intensity": 4, "raman_active": false, "kinetic_energy": "O 93%", "motion": "bends GeO₄ groups"}, {"frequency_cm-1": 314, "symmetry": "Eg", "relative_intensity": null, "raman_active": true, "kinetic_energy": "O 83%, Ge 17%"}, {"frequency_cm-1": 331, "symmetry": "Eu (⊥ c)", "relative_intensity": 6, "raman_active": false, "kinetic_energy": "O 68%, Ge 31%", "motion": "bends GeO₄ groups"}, {"frequency_cm-1": 349, "symmetry": "A1u", "relative_intensity": null, "raman_active": false, "kinetic_energy": "O 99%", "motion": "bends GeO₄ groups"}, {"frequency_cm-1": 353, "symmetry": "A2u (∥ c)", "relative_intensity": 22, "raman_active": false, "kinetic_energy": "O 67%, Ge 31%", "motion": "bends GeO₄ groups"}, {"frequency_cm-1": 356, "symmetry": "Eg", "relative_intensity": null, "raman_active": true, "kinetic_energy": "O 74%, Ge 23%", "motion": "bends GeO₄ groups"}, {"frequency_cm-1": 357, "symmetry": "A1g", "relative_intensity": null, "raman_active": true, "kinetic_energy": "O 100%", "motion": "bends GeO₄ groups"}, {"frequency_cm-1": 360, "symmetry": "B1g", "relative_intensity": null, "raman_active": true, "kinetic_energy": "O 74%, Ge 26%", "motion": "bends GeO₄ groups"}, {"frequency_cm-1": 362, "symmetry": "Eu (⊥ c)", "relative_intensity": 23, "raman_active": false, "kinetic_energy": "O 79%, Ge 20%", "motion": "bends GeO₄ groups"}, {"frequency_cm-1": 375, "symmetry": "Eg", "relative_intensity": null, "raman_active": true, "kinetic_energy": "O 91%", "motion": "bends GeO₄ groups"}, {"frequency_cm-1": 378, "symmetry": "A2g", "relative_intensity": null, "raman_active": false, "kinetic_energy": "O 95%", "motion": "bends GeO₄ groups"}, {"frequency_cm-1": 381, "symmetry": "B2g", "relative_intensity": null, "raman_active": true, "kinetic_energy": "O 70%, Ge 29%", "motion": "bends GeO₄ groups"}, {"frequency_cm-1": 393, "symmetry": "A1u", "relative_intensity": null, "raman_active": false, "kinetic_energy": "O 87%", "motion": "bends GeO₄ groups"}, {"frequency_cm-1": 689, "symmetry": "Eu (⊥ c)", "relative_intensity": 8, "raman_active": false, "kinetic_energy": "O 83%, Ge 17%", "motion": "stretches Ge–O antisymmetrically"}, {"frequency_cm-1": 693, "symmetry": "Eg", "relative_intensity": null, "raman_active": true, "kinetic_energy": "O 81%, Ge 19%", "motion": "stretches Ge–O antisymmetrically"}, {"frequency_cm-1": 705, "symmetry": "Eu (⊥ c)", "relative_intensity": 100, "raman_active": false, "kinetic_energy": "O 84%, Ge 16%", "motion": "stretches Ge–O antisymmetrically"}, {"frequency_cm-1": 713, "symmetry": "Eg", "relative_intensity": null, "raman_active": true, "kinetic_energy": "O 81%, Ge 18%", "motion": "stretches Ge–O antisymmetrically"}, {"frequency_cm-1": 714, "symmetry": "A2u (∥ c)", "relative_intensity": 74, "raman_active": false, "kinetic_energy": "O 81%, Ge 19%", "motion": "stretches Ge–O antisymmetrically"}, {"frequency_cm-1": 714, "symmetry": "B1g", "relative_intensity": null, "raman_active": true, "kinetic_energy": "O 81%, Ge 19%", "motion": "stretches Ge–O antisymmetrically"}, {"frequency_cm-1": 719, "symmetry": "B2g", "relative_intensity": null, "raman_active": true, "kinetic_energy": "O 82%, Ge 18%", "motion": "stretches Ge–O antisymmetrically"}, {"frequency_cm-1": 747, "symmetry": "A1g", "relative_intensity": null, "raman_active": true, "kinetic_energy": "O 100%", "motion": "stretches Ge–O symmetrically"}, {"frequency_cm-1": 748, "symmetry": "B1u", "relative_intensity": null, "raman_active": false, "kinetic_energy": "O 100%", "motion": "stretches Ge–O symmetrically"}, {"frequency_cm-1": 750, "symmetry": "A2g", "relative_intensity": null, "raman_active": false, "kinetic_energy": "O 100%", "motion": "stretches Ge–O symmetrically"}, {"frequency_cm-1": 756, "symmetry": "B2u", "relative_intensity": null, "raman_active": false, "kinetic_energy": "O 100%", "motion": "stretches Ge–O symmetrically"}, {"frequency_cm-1": 768, "symmetry": "A1u", "relative_intensity": null, "raman_active": false, "kinetic_energy": "O 79%, Ge 20%", "motion": "stretches Ge–O antisymmetrically"}]}, "ground_state": {"method": "r²SCAN", "program": "dft", "energy_above_hull_meV_per_atom": 0, "magnetic_order": "none"}, "notes_on_the_results": {"notes": ["The second strongest line, at 227 cm⁻¹, is 82% as strong as the strongest, so a small error could make them change places.", "The Born charges, as means over directions and each element's atoms, are 2.72 for Ba, 3.00 for Ge and −2.23 for O. A line's dipole needn't follow from the mean Born charges, since their principal values run from −2.74 to −1.77 for O."]}, "run_times": {"this_property": ["r²SCAN DFPT Γ-point phonons, permittivity and Born charges with their ground state (36 atoms, 18 k-points, further k-points of its own for the field's response): 2.5 min on 16 vCPUs (AMD EPYC)."]}}